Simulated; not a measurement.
{"formula": "Cu2VSe4", "space_group": "P-42m", "property": "optical response and colour of a metal", "method": {"name": "r²SCAN+rVV10", "program": "dft", "known_error": "In our tests on 21 metals, its reflectance near 633 nm missed the measured one by 4 percentage points in the median, but by 19 to 28 in copper, TiN and AuAl₂, and in an earlier test by 38 in VN."}, "notes": ["The spectrum is that of independent particles, without local fields or spin–orbit coupling. The free electrons' damping isn't calculated, but taken as 0.1 eV. The transitions between bands are smeared by 0.1 eV, and their lifetimes, which would smooth peaks and dips, are left out.", "A reflectance is a flat surface's at normal incidence, and the colour is that of its mirror reflection in daylight. They and ε are means over polarisations. The film is free-standing and has that mean ε, and the sunlight is AM1.5G. The sphere is far smaller than the wavelength, and a value for a range is a mean over photon energy. The dip is the lowest clear local minimum from 390 to 750 nm, and its place is only rough.", "r²SCAN+rVV10 puts the filled d bands of Cu too high, so any transitions from them begin too low, in a true metal by some tenths of an eV. Local fields would change ε most for light polarised perpendicular to its layers.", "The lowest plasmon is taken as the first energy at which ε₁ rises through zero with an ε₂ under 2, or under 5 if that zero is sharp. The strongest peak of energy loss can lie far higher."], "structure": {"cell": {"a": 5.505, "c": 5.314}, "sites": [["Cu", "2e", 0.5, 0, 0], ["V", "1a", 0, 0, 0], ["Se", "4n", 0.2374, 0.2374, 0.2568]], "relaxed_in": "r²SCAN+rVV10", "starting_structure": "a calculated one from the Alexandria database"}, "values": {"unscreened_plasma_energy_of_free_electrons_eV": 2.17, "least_unscreened_plasma_energy_over_polarisations_eV": 1.92, "polarisation_of_plasmon_and_onset": "across c", "lowest_plasmon_eV": 0.91, "interband_onset_eV": null, "width_of_clear_window_above_plasmon_eV": 0.0, "reflectance_percent": {"450 nm": 30, "550 nm": 28, "633 nm": 33, "650 nm": 33}, "permittivity_at_633_nm": {"ε1": 9.9, "ε2": 7.2}, "dip_in_reflectance": {"wavelength_nm": 550, "reflectance_percent": 28}, "interband_ε2": {"0.5 eV": 7.5, "0.75 eV": 3.2, "1 eV": 0.45, "1.25 eV": 2.3, "1.5 eV": 2.5, "2 eV": 7.6, "3 eV": 6.7, "5 eV": 4.1}, "colour_CIELAB": {"L*": 62, "a*": 4, "b*": 0, "C*": 4}, "sunlight_absorbed_by_an_opaque_piece_percent": 71, "daylight_through_a_10_nm_film_percent": 49, "width_of_hyperbolic_range_eV": 0.0, "absorption_of_a_small_sphere_in_water_um2_per_um3": {"400 to 700 nm": 11, "700 to 1350 nm": 3.0}, "mean_interband_ε2_from_800_to_2500_nm": 2.6}, "ground_state": {"method": "r²SCAN+rVV10", "program": "dft", "energy_above_hull_meV_per_atom": 81, "magnetic_order": "none"}, "notes_on_the_results": {"notes": ["The free electrons' plasma energy is 2.17 eV (2.3 across c and 1.9 along c). The plasmon is given for light polarised across c, where the crystal conducts best. With the transitions between bands, the lowest plasmon lies at 0.91 eV, where that polarisation's ε₁ rises through zero and ε₂, with the free electrons' part, is 2.1. With such a loss a zero counts only if its width is under a fifth of its energy, and this one's width is 0.16 eV, which depends on the assumed damping. By axis, the lowest plasmons are: 0.91 eV across c and 0.84 eV along c.", "Up to 8 eV, the mean ε₂ of the transitions between bands has local peaks of 9.1 at 3.3 eV and 5.1 at 5.5 eV. For light polarised across c, the ε₂ of the transitions between bands is already over 1 at 0.3 eV, the lowest energy that is looked at, so no onset is given. But it falls under 1 higher up. Counting only energies below 5 eV, it stays there longest from 0.95 eV, and that stretch ends at 1.16 eV. It is over 1 at the plasmon, so no clear window, in which it would stay under 1, opens there.", "At 633 nm, depending on the polarisation, it reflects 35% across c and 29% along c, a contrast of 6 points.", "Between 0.5 and 5 eV, a small sphere of it in water absorbs with its most prominent peak at 4.61 eV, where its cross-section for each volume is 58 μm² per μm³ and ε is −0.06 + 4.0i for the polarisation that absorbs most. The sphere's plasmon needs ε₁ near −3.5 and a small ε₂.", "From 4.26 eV to 4.43 eV, ε₁ is negative for one polarisation and positive for another, and that is the widest of several such stretches. But to count as hyperbolic it has to be larger in size than ε₂ in both, and no such range is 0.05 eV wide. Within that stretch it comes nearest at 4.32 eV, where ε is −0.26 + 5.7i across c and 3.5 + 6.3i along c."]}, "run_times": {"this_property": ["r²SCAN+rVV10 single point with independent-particle optics (7 atoms, 360 k-points, 180-point k-mesh for the optics, 109 bands, k·p interpolation between the k-points): 82 s on 4 vCPUs (AMD EPYC)."]}}